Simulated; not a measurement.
{"formula": "Mg3Pd7Si4", "space_group": "C2/m", "property": "electric field gradients and quadrupole couplings", "method": {"name": "r²SCAN", "program": "our DFT code", "known_error": "In our tests on 74 crystals, 83 quadrupole couplings of various elements lay typically 10% from the measured ones, and within 25% four times in five, though small ones can be far off."}, "notes": ["The gradients are for atoms at rest. Vzz is the tensor's principal value of largest size. A coupling is the size of eQVzz/h, for the isotope's tabulated quadrupole moment Q (Stone, IAEA, INDC(NDS)-0833, 2021). A site's number counts its element's sites in the structure's order."], "caution": "Some of these results are doubtful; see the notes after them.", "structure": {"cell": {"a": 15.334, "b": 3.908, "c": 8.975, "beta": 125.35}, "sites": [["Mg", "2a", 0, 0, 0], ["Mg", "4i", 0.338, 0, 0.3332], ["Pd", "2c", 0, 0, 0.5], ["Pd", "4i", 0.1703, 0, 0.9183], ["Pd", "4i", 0.2972, 0, 0.643], ["Pd", "4i", 0.4911, 0, 0.2446], ["Si", "4i", 0.1097, 0, 0.386], ["Si", "4i", 0.3337, 0, 0.9334]], "relaxed_in": "r²SCAN", "starting_structure": "a calculated one from the Alexandria database"}, "values": {"sites": {"Mg1": {"Vzz_1e21_V_per_m2": -1.33, "asymmetry": 0.51, "Vzz_axis": "at 41° to its shortest bond (to Si)", "isotope": "25Mg", "quadrupole_coupling_size_MHz": 6.42, "highest_NQR_line_MHz": 1.84}, "Mg2": {"Vzz_1e21_V_per_m2": 0.42, "asymmetry": 0.2, "Vzz_axis": "at 68° to its shortest bond (to Pd)", "isotope": "25Mg", "quadrupole_coupling_size_MHz": 2.01, "highest_NQR_line_MHz": 0.598}, "Pd1": {"Vzz_1e21_V_per_m2": 7.72, "asymmetry": 0.57, "isotope": "105Pd", "quadrupole_coupling_size_MHz": 123, "highest_NQR_line_MHz": 35.0}, "Pd2": {"Vzz_1e21_V_per_m2": 6.5, "asymmetry": 0.17, "isotope": "105Pd", "quadrupole_coupling_size_MHz": 104, "highest_NQR_line_MHz": 30.9}, "Pd3": {"Vzz_1e21_V_per_m2": -2.14, "asymmetry": 0.63, "isotope": "105Pd", "quadrupole_coupling_size_MHz": 34.2, "highest_NQR_line_MHz": 9.62}, "Pd4": {"Vzz_1e21_V_per_m2": -3.67, "asymmetry": 0.0, "isotope": "105Pd", "quadrupole_coupling_size_MHz": 58.6, "highest_NQR_line_MHz": 17.6}, "Si1": {"Vzz_1e21_V_per_m2": 2.07, "asymmetry": 0.4}, "Si2": {"Vzz_1e21_V_per_m2": -2.71, "asymmetry": 0.34}}}, "ground_state": {"method": "r²SCAN", "program": "our DFT code", "energy_above_hull_meV_per_atom": 49, "magnetic_order": "none"}, "notes_on_the_results": {"notes": ["The gradient at Pd1, Pd2, Pd3 and Pd4 is what is left of large parts that cancel. In our repeats of gradients over 0.3 × 10²¹ V/m² that passed our other checks, our DFT code's and VASP's sizes differed by over a quarter at 3 of 36 sites of Pd and 12 of 55 of Pt.", "At Pd1, Pd2, Pd3, Pd4, Si1 and Si2, a coarser mesh of k-points may change the gradient by up to a quarter, or by 0.04 × 10²¹ V/m² where it is small."]}, "run_times": {"this_property": ["Our DFT code, r²SCAN single point with electric field gradients, 2 runs (14 atoms): 15 s (432 k-points) and 21 s (864 k-points) on 16 vCPUs (AMD EPYC)."]}}